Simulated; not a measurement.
{"what": "The passage of one Rh atom through monolayer 1H-MoSe₂ with two Se vacancies, one in each face and as close as they can be.", "series": ["Metals through monolayer 1H-MoSe₂ with two Se vacancies, one in each face and as close as they can be (the metal changes)", "Rh through openings in monolayer 1H-MoSe₂ (the opening changes)", "Rh through sheets with two chalcogen vacancies, one in each face and as close as they can be (the sheet changes)"], "method": "Plane-wave PAW DFT in our DFT code, with a smooth cutoff about 450 eV, Gaussian smearing of 0.01 eV, a dipole correction and a search for lower electronic states at each minimum and top. Structures, and every value that names no other method, are from r²SCAN+rVV10 on Γ alone, at its own lattice constant. The values of HSE06+rVV10, rev-vdW-DF2, RPBE are single points at those structures, and not their own minima or saddles. HSE06's rVV10 has our DFT code's own fitted damping. RPBE has no dispersion. Each value under energies includes the change that r²SCAN+rVV10 gave on a Γ-centred 3×3 k-mesh. The periodic cell is neutral, with one guest, and the sheet free-standing, with no substrate, metal film or field. Energies are static, with no zero-point or thermal terms, and with collinear spin and no spin–orbit coupling.", "search": "The learned potential PET-MAD-S 1.6 proposed the structures: it dropped the atom on up to ten spots of each face (or of one, where they're alike) and put it at 16 random places in the sheet, all within 2.5 Å of the defect's middle, and relaxed 11 ways through, of which 1 had its minima relaxed in DFT. The minima and tops given here were then relaxed in r²SCAN+rVV10, with every atom free and the cell fixed, the tops by a climbing elastic band. The atom was also dropped into the widest channel in r²SCAN+rVV10 itself. The path is the lowest over all those hops, which may be joined through copies by symmetry. Hops that looked far lower than the highest weren't climbed. No path was tried on which the atom stays behind in place of one of the sheet's, so a lower route may exist.", "lab_check": "The barriers are unchecked, as we found no measured one for a metal's passage through a known opening. Against related measurements, mostly on supported sheets or bulk crystals, r²SCAN+rVV10 missed two of our marks. Taking a top under the free atom's energy plus 0.3 eV as passable, it gave 4 of 5 reported outcomes (3 of them inferred with DFT's help), but not the only one that was blocked, Au at bilayer silica. For K on graphene it gave a binding 46% (0.46 eV) stronger, and a height just over 7% lower, than those on graphite, against marks of 25% and 7%. It met our marks on 6 bond lengths in graphene's holes (1.2% off on average; 4 are EXAFS fits of N-doped carbon powders) and on adatoms' sites and magnetism (5 of 6 right, but not Co's site).", "known_errors": "The search can miss a lower path or minimum. A second one, with other random starts and twice the effort, moved 5 of 58 random cases' barriers by over 0.1 eV: one down by 0.4 eV (53%), and four up by 8 to 14%. Another learned potential led DFT to a barrier over 0.1 eV lower in 2 of 27 (by 4 to 5%), and to such a deeper minimum in 1 of 28 (by 7% of its binding). Cells about twice as large moved 10 barriers by 0.05 eV on average (1.5% of their mean, but 45% of the smallest), and their binding energies by up to 7%, though the cases that depend most on the k-mesh weren't among them. In 4 cases VASP, on the same structures, differed by up to 0.02 eV in the barrier (at most 8%) and up to 0.13 eV in the binding energy (29% of that one).", "definitions": "A minimum counts if the guest has pulled none of the sheet's atoms from its place and lies within 3.3 Å of the defect's axis, or else only where no other was found. A landing is the lowest such one that an atom dropped from that side relaxed into, which can lie within the sheet, or at which the proposed paths stopped at over 2.2 Å from the middle on that side, if the way from there has the same top. A barrier is the path's top over that landing, so it leaves out the energy to get away again afterwards. The binding energy is the free atom's and the empty sheet's, less that of the deepest minimum that counts, which needn't lie on the path. A height is over the sheet's middle plane, as that lies about the atom. The solid metal is fcc Rh.", "doubts": ["Some of these results are doubtful; see the notes after them."], "empty_sheet": {"cell": "Mo27Se52", "unstrained_lattice_constant_A": 3.304, "faces_are_alike": true, "widest_straight_channel_radius_to_the_nuclei_A": 1.78, "cell_moment_muB": {"r²SCAN+rVV10": 0.0, "HSE06+rVV10": 0.0, "rev-vdW-DF2": 0.0, "RPBE": 0.0}, "highest_filled_and_lowest_empty_level_from_the_upper_vacuum_eV": {"r²SCAN+rVV10": [-5.6, -4.43], "HSE06+rVV10": [-5.84, -4.25]}, "about": "This is the lowest form that was found from starts near the plain cut. One whose atoms have hopped to other sites could be lower.", "largest_move_as_the_opening_relaxed_A": 0.28}, "free_atom_moment_muB": {"r²SCAN+rVV10": 3.0, "HSE06+rVV10": 3.0, "rev-vdW-DF2": 3.0, "RPBE": 3.0}, "outcome": "In r²SCAN+rVV10 the opening holds the atom 1.9 eV more tightly than the perfect sheet does, so getting away costs more than passing.", "energies": {"barrier_from_above_eV": {"r²SCAN+rVV10": 1.43, "HSE06+rVV10": 1.5, "rev-vdW-DF2": 1.36, "RPBE": 1.68}, "binding_energy_eV": {"r²SCAN+rVV10": 4.6, "HSE06+rVV10": 4.38, "rev-vdW-DF2": 4.9, "RPBE": 3.84}, "top_over_the_free_atom_eV": {"r²SCAN+rVV10": -3.17, "HSE06+rVV10": -2.89, "rev-vdW-DF2": -3.54, "RPBE": -2.16}, "deepest_minimum_over_the_solid_metal_eV": {"r²SCAN+rVV10": 1.19}, "top_over_the_solid_metal_eV": {"r²SCAN+rVV10": 2.62}, "deepest_minimum_over_an_adatom_on_the_perfect_sheet_eV": {"r²SCAN+rVV10": -1.9, "HSE06+rVV10": -1.96, "rev-vdW-DF2": -1.89, "RPBE": -1.73}, "top_over_an_adatom_on_the_perfect_sheet_eV": {"r²SCAN+rVV10": -0.47, "HSE06+rVV10": -0.47, "rev-vdW-DF2": -0.54, "RPBE": -0.05}}, "agreement": {"barrier_from_above": "The 4 functionals span 0.32 eV (22% of r²SCAN+rVV10's value), and agree on the sign.", "binding_energy": "The 4 functionals span 1.06 eV (23% of r²SCAN+rVV10's value), and agree on the sign.", "top_over_the_free_atom": "The 4 functionals span 1.38 eV (44% of r²SCAN+rVV10's value), and agree on the sign."}, "rates": {"about": "log₁₀ of the passages a second of an atom at the upper landing, by Arrhenius's law with an assumed, and not calculated, attempt frequency of 10¹³ per second. It leaves out getting away on the far side, and the atom's leaving by easier ways.", "at_100_C": {"r²SCAN+rVV10": -6.3, "HSE06+rVV10": -7.3, "rev-vdW-DF2": -5.4, "RPBE": -9.7, "spread_in_decades": 4.3}, "at_400_C": {"r²SCAN+rVV10": 2.3, "HSE06+rVV10": 1.8, "rev-vdW-DF2": 2.8, "RPBE": 0.4, "spread_in_decades": 2.4}}, "landing_from_above": {"height_A": 1.9, "nearest_neighbours_A": {"Mo": [2.56, 2.57, 2.57]}, "guest_hirshfeld_moment_muB": 0.8, "guest_bader_charge_e": -0.18, "largest_move_of_a_sheet_atom_A": 0.1, "cell_moment_muB": {"r²SCAN+rVV10": 1.0, "HSE06+rVV10": 1.0, "rev-vdW-DF2": 1.0, "RPBE": 1.0}, "highest_filled_and_lowest_empty_level_from_the_upper_vacuum_eV": {"r²SCAN+rVV10": [-5.25, -4.57], "HSE06+rVV10": [-5.69, -4.09]}}, "top_of_the_path": {"height_A": 0.11, "nearest_neighbours_A": {"Mo": [2.28, 2.29, 2.29]}, "guest_hirshfeld_moment_muB": 0.09, "guest_bader_charge_e": -0.62, "sheet_bonds_opened": ["Mo–Mo from 2.82 to 3.98 Å", "Mo–Mo from 2.82 to 4.01 Å", "Mo–Mo from 2.82 to 3.88 Å"], "largest_move_of_a_sheet_atom_A": 0.71, "cell_moment_muB": {"r²SCAN+rVV10": 1.0, "HSE06+rVV10": 1.0, "rev-vdW-DF2": 1.0, "RPBE": 1.0}, "highest_filled_and_lowest_empty_level_from_the_upper_vacuum_eV": {"r²SCAN+rVV10": [-5.28, -5.09], "HSE06+rVV10": [-5.47, -4.94]}, "energy_of_bending_the_sheet_alone_eV": 3.19}, "path": {"about": "From above to below, in r²SCAN+rVV10, without the finer mesh. Energies count from the landing from above, and the images' include the smearing's entropy.", "steps": [{"minimum_eV": 0.0, "height_A": 1.9, "nearest_neighbours_A": {"Mo": [2.56, 2.57, 2.57]}}, {"hop": "climbed", "top_eV": 1.44, "images_height_A": [1.9, 1.56, 0.95, 0.67, 0.11, -0.11, -0.69, -1.11, -1.49, -1.9], "images_eV": [0.0, 0.3, 0.88, 0.97, 1.44, 1.44, 0.97, 0.92, 0.38, 0.0], "images_cell_moment_muB": [1.0, 1.0, 1.0, 1.0, 1.0, 1.0, 1.0, 1.0, 1.0, 1.0]}, {"minimum_eV": 0.0, "height_A": -1.9, "nearest_neighbours_A": {"Mo": [2.56, 2.57, 2.57]}}], "crosses_this_far_from_the_axis_A": 0.1}, "structures": {"about": "Cartesian positions in Å, from r²SCAN+rVV10, of the guest and of 24 of the sheet's atoms about its way.", "cell": [[14.866, 8.583, 0.0], [-14.866, 8.583, 0.0], [0.0, 0.0, 17.0]], "empty": ["Mo 3.24 -1.87 0.00", "Mo 1.41 0.81 0.00", "Se 3.15 0.02 1.65", "Se 3.15 0.02 -1.65", "Mo 4.89 0.96 0.00", "Mo -1.41 0.81 0.00", "Mo -3.28 3.76 0.00", "Se -1.59 2.72 1.65", "Se -1.59 2.72 -1.65", "Mo 0.00 3.74 0.00", "Se 1.59 2.72 1.65", "Se 1.59 2.72 -1.65", "Mo 3.28 3.76 0.00", "Mo -1.62 -4.72 0.00", "Mo -3.24 -1.87 0.00", "Se -1.56 -2.74 1.65", "Se -1.56 -2.74 -1.65", "Mo 1.62 -4.72 0.00", "Mo 0.00 -1.63 0.00", "Se 1.56 -2.74 1.65", "Se 1.56 -2.74 -1.65", "Mo -4.89 0.96 0.00", "Se -3.15 0.02 1.65", "Se -3.15 0.02 -1.65"], "landing_from_above": ["Rh 0.00 0.00 1.91", "Mo 3.26 -1.88 0.01", "Mo 1.50 0.86 0.01", "Se 3.19 0.01 1.66", "Se 3.19 0.01 -1.66", "Mo 4.91 0.95 0.00", "Mo -1.49 0.86 0.01", "Mo -3.28 3.77 0.00", "Se -1.60 2.76 1.66", "Se -1.60 2.76 -1.65", "Mo 0.00 3.77 0.01", "Se 1.60 2.76 1.66", "Se 1.60 2.76 -1.66", "Mo 3.28 3.77 0.00", "Mo -1.63 -4.73 0.00", "Mo -3.26 -1.88 0.01", "Se -1.58 -2.77 1.66", "Se -1.59 -2.76 -1.66", "Mo 1.63 -4.73 0.00", "Mo 0.00 -1.73 0.01", "Se 1.58 -2.77 1.66", "Se 1.59 -2.76 -1.66", "Mo -4.91 0.95 0.00", "Se -3.19 0.01 1.66", "Se -3.19 0.00 -1.66"], "top_of_the_path": ["Rh 0.06 0.02 0.12", "Mo 3.22 -1.85 0.01", "Mo 2.02 1.17 0.09", "Se 3.39 0.00 1.76", "Se 3.34 0.02 -1.68", "Mo 5.03 0.91 0.02", "Mo -1.96 1.10 -0.02", "Mo -3.29 3.85 0.00", "Se -1.66 2.85 1.70", "Se -1.66 2.88 -1.71", "Mo 0.01 3.73 0.01", "Se 1.69 2.95 1.76", "Se 1.69 2.89 -1.68", "Mo 3.31 3.91 0.02", "Mo -1.72 -4.82 -0.01", "Mo -3.26 -1.88 -0.01", "Se -1.68 -2.91 1.69", "Se -1.69 -2.91 -1.74", "Mo 1.69 -4.78 -0.01", "Mo -0.03 -2.27 -0.03", "Se 1.64 -2.87 1.70", "Se 1.67 -2.88 -1.72", "Mo -5.02 0.92 -0.01", "Se -3.35 0.00 1.69", "Se -3.35 -0.01 -1.73"]}, "notes_on_the_results": {"doubts": ["The program couldn't confirm that the top is a first-order saddle."]}, "run_times": ["relaxation with r²SCAN+rVV10 in our DFT code (3 atoms): 7 s on 8 vCPUs (AMD EPYC).", "starting structures, relaxed by the learned potential PET-MAD-S 1.6 (79 atoms): 41 s on 4 vCPUs (AMD EPYC).", "r²SCAN+rVV10 relaxations in our DFT code, with searches for lower electronic states, 18 runs (79 to 80 atoms): 153 to 725 s each on 16 vCPUs (AMD EPYC).", "a search for resting places and paths, by the learned potential PET-MAD-S 1.6 (80 atoms): 1,158 s on 8 vCPUs (AMD EPYC).", "r²SCAN+rVV10 climbing elastic band in our DFT code, with a search for lower electronic states at its top, 2 runs (80 atoms): 6,239 to 7,739 s each on 16 vCPUs (AMD EPYC).", "single points in our DFT code, with searches for lower electronic states, by r²SCAN+rVV10, rev-vdW-DF2, RPBE, 4 runs (1 to 80 atoms): 60 to 1,876 s each on 16 vCPUs (AMD EPYC).", "HSE06+rVV10 single point in our DFT code, started from r²SCAN+rVV10's, with searches for lower electronic states, 4 runs (1 to 80 atoms): 14 to 98 s each on one H200.", "single points in our DFT code, with searches for lower electronic states, by r²SCAN+rVV10 (79 atoms): 811 s on 16 vCPUs (AMD EPYC).", "r²SCAN+rVV10 relaxation of the solid metal in our DFT code (1 atoms): 10 s on 8 vCPUs (AMD EPYC)."]}